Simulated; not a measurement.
{"material": "amorphous Al₃₂Ta₇Te₆₁ oxide", "nominal_atomic_percent": {"Al": 11.13, "O": 65.22, "Ta": 2.43, "Te": 21.22}, "how_its_cells_were_made": "The learned potential PET-MAD-S 1.6 cooled 6 melts of about 102 atoms (starting temperature 3200 to 4000 K) at 70 to 89 K/ps, with its pressure corrected to DFT's, to 45% of their starting temperature, and then to 300 K in a few ps. VASP, in r²SCAN+rVV10 without spin, then relaxed each glass's atoms and volume at 0 K. Springs kept the hot anions from pairing. So fast a quench leaves more disorder than a real glass has, and the composition may really crystallise or unmix.", "cell": "Number 6 of 6. One cell's values scatter about the glass's.", "atoms_in_the_cell": {"Al": 12, "O": 67, "Ta": 2, "Te": 22}, "structure": {"method": "A learned potential's quench, last relaxed in r²SCAN+rVV10 by our DFT code.", "cubic_cell_side_angstrom": 11.421, "positions_angstrom": {"Al": [[9.78, 1.87, 5.5], [9.14, 0.34, 2.81], [9.58, 6.6, 8.94], [9.1, 8.32, 3.47], [8.78, 7.94, 0.14], [0.3, 9.97, 3.15], [10.49, 0.18, 8.04], [2.17, 2.8, 2.74], [2.0, 6.64, 6.24], [1.33, 9.44, 8.01], [8.54, 5.88, 2.27], [6.36, 3.19, 3.12]], "O": [[4.59, 5.57, 10.77], [8.89, 1.24, 4.21], [8.66, 3.4, 11.0], [4.44, 8.64, 4.79], [10.86, 8.58, 3.61], [9.64, 4.53, 1.97], [2.29, 4.35, 3.89], [2.17, 5.1, 11.22], [10.33, 6.93, 10.58], [2.09, 3.15, 6.92], [1.68, 6.52, 1.9], [8.57, 10.05, 2.81], [0.02, 1.15, 9.22], [8.93, 6.27, 4.05], [9.36, 10.67, 9.05], [0.74, 9.24, 9.68], [0.1, 1.69, 5.1], [2.03, 6.97, 4.5], [10.5, 2.08, 0.78], [5.37, 10.09, 6.82], [7.75, 3.8, 3.97], [7.28, 8.91, 0.59], [8.04, 6.05, 0.28], [9.11, 7.49, 1.86], [6.57, 1.59, 10.72], [10.07, 8.1, 7.93], [6.74, 5.72, 2.37], [1.69, 3.14, 9.81], [1.41, 10.59, 4.4], [10.84, 5.35, 8.48], [4.35, 2.97, 10.4], [4.42, 10.11, 10.59], [2.86, 10.35, 8.22], [4.9, 0.9, 8.31], [8.25, 8.01, 9.72], [10.12, 9.26, 0.16], [6.28, 1.65, 5.98], [1.57, 7.95, 7.2], [4.75, 3.52, 7.66], [1.34, 9.98, 1.64], [9.85, 3.76, 5.78], [10.82, 11.36, 2.51], [2.26, 0.65, 10.88], [2.66, 1.82, 4.26], [6.16, 3.22, 1.35], [1.67, 1.27, 1.97], [4.14, 10.93, 3.2], [5.09, 4.23, 3.81], [6.66, 10.3, 9.3], [6.95, 8.33, 3.49], [3.41, 5.62, 6.55], [7.24, 3.93, 6.76], [3.52, 3.2, 1.61], [0.63, 5.41, 6.12], [8.11, 0.92, 1.47], [4.73, 8.28, 8.79], [8.25, 5.39, 9.1], [8.87, 8.72, 5.34], [5.74, 1.55, 3.39], [9.02, 6.24, 6.68], [0.76, 3.82, 2.1], [4.76, 8.58, 1.95], [9.55, 1.27, 7.1], [3.15, 7.69, 11.33], [0.27, 10.63, 7.22], [6.49, 10.64, 4.62], [6.49, 6.09, 5.25]], "Ta": [[8.15, 4.92, 5.41], [4.69, 10.49, 8.6]], "Te": [[0.99, 5.71, 3.51], [6.75, 9.76, 2.14], [4.94, 8.29, 10.64], [6.31, 2.41, 7.7], [6.22, 8.93, 5.51], [4.78, 2.1, 0.68], [3.57, 3.82, 6.01], [3.44, 9.2, 3.15], [0.63, 0.27, 0.86], [5.06, 0.55, 4.8], [1.62, 0.71, 5.46], [11.28, 4.07, 7.21], [3.38, 6.06, 0.92], [0.22, 8.27, 11.17], [10.21, 7.63, 6.09], [8.09, 9.44, 8.47], [10.87, 3.91, 0.72], [8.38, 1.41, 11.1], [1.89, 1.34, 9.19], [7.33, 4.76, 10.56], [5.46, 6.06, 3.66], [3.26, 4.42, 9.74]]}}, "density": {"method": "The volume that VASP's r²SCAN+rVV10 gave after the learned potential's quench.", "known_error": "It was 4% from the measured density (root mean square) in 45 oxide glasses and dense films.", "g_per_cm3": 5.09}, "thermal_conductivity": {"method": "Calculated by the harmonic theory of Allen and Feldman, in r²SCAN+rVV10 without spin, by our plane-wave PAW DFT code. That relaxed the cell's atoms again at its volume, to 0.003 eV/Å, and found its force constants by perturbation theory, at 500 eV and Γ. They were interpolated to 4×4×4 wavevectors, with the long-ranged forces of the Born charges. A mode's diffusivity sums its couplings to the others by the heat flux, and we gave that sum's delta function a Gaussian's standard deviation of 1.1 meV, which is four spacings of the lower half of the modes. The modes have Bose–Einstein statistics, and the structure is frozen at every temperature. Anharmonicity, the long free paths of sound waves, any electrons' heat and a film's interfaces are left out.", "known_error": "It usually reads low, and it failed its check on films. For about 55 bulk oxide glasses at room temperature, it gave a median 0.8 of the measured value, and 0.65 to 1.1 for eight in ten. About a quarter of those were measured as diffusivities, which we multiplied by our own heat capacities. For 19 oxide and nitride films the median was 0.8 too, but that range was 0.5 to 1.6, and it predicted the changes between one laboratory's films no better than assuming none. In–Zn and In–Ga–Zn oxides read 0.45 to 0.75, and no oxide of Hf or Zr could be checked. Other temperatures are nearly unchecked, and the cold values can be much lower still, as Si₃N₄'s was at 100 K.", "at_300_k_w_per_m_k": 0.58, "along_x_y_and_z_at_300_k_w_per_m_k": [0.558, 0.605, 0.577], "by_temperature_w_per_m_k": {"100 K": 0.325, "150 K": 0.426, "200 K": 0.496, "250 K": 0.545, "300 K": 0.58, "400 K": 0.625, "500 K": 0.651, "600 K": 0.666}}, "dielectric_response": {"method": "Perturbation theory in r²SCAN+rVV10 by our DFT code, on a shifted 2×2×2 mesh, with the ions' part from the harmonic modes at Γ. One soft mode can dominate that part in a cell.", "known_error": "These weren't themselves checked against measurements. In 356 oxide cells both constants were a median 2% above those of a method in VASP, whose static constant erred by about 25% against measured oxides. That one was 1.6 to 1.8 times too high for five of nine films with much La or Zr, and only 0.4 to 0.6 of the four highest measured constants, those of Nb₂O₅, SrTa₂O₆, LaLuO₃ and a bismuth borate.", "electronic_dielectric_constant": 3.98, "static_dielectric_constant": 15.5, "mean_born_charges_e": {"Al": 3.1, "O": -2.05, "Ta": 6.21, "Te": 3.98}}, "run_times": ["r²SCAN+rVV10 relaxation, perturbation theory with a field and Allen–Feldman sums in our DFT code (103 atoms): 555 s on 16 vCPUs (AMD EPYC)."]}